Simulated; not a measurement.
{"formula": "C14H10CoN6O4", "space_group": "Cc", "property": "band gap", "method": {"name": "HSE06, without phonons or spin–orbit coupling", "program": "dft", "known_error": "In our tests on 44 magnetic insulators of 3d metals, HSE06 missed the measured gap, mostly an edge of absorption, by 0.7 eV on average, and was usually too wide."}, "notes": ["Excitations within a partly filled d shell can absorb light far below this gap.", "Coordinates of k are in the reciprocal axes of the conventional cell.", "The remaining notes are on the crystal's structure and ground state.", "r²SCAN+rVV10 can choose the wrong magnetic order, or give one to a crystal that really has none."], "values": {"band_gap_eV": 4.09, "gap_type": "direct", "valence_top_at": "zone-boundary point k = (1, 0, −0.5)", "conduction_bottom_at": "zone-boundary point k = (1, 0, −0.5)", "least_direct_gap_eV": 4.09}, "structure": {"cell": {"a": 14.341, "b": 12.192, "c": 9.085, "beta": 108.8}, "sites": [["Co", "4a", -0.0012, 0.1268, -0.0009], ["C", "4a", 0.0039, 0.3981, 0.1941], ["C", "4a", 0.0419, 0.0397, 0.3075], ["C", "4a", 0.0841, 0.2451, 0.6833], ["C", "4a", 0.1245, 0.2972, 0.5836], ["C", "4a", 0.1321, 0.2595, 0.8426], ["C", "4a", 0.2095, 0.3633, 0.6383], ["C", "4a", 0.218, 0.3237, 0.8963], ["C", "4a", 0.2581, 0.3778, 0.7951], ["C", "4a", 0.3194, 0.014, 0.0887], ["C", "4a", 0.3309, 0.0905, 0.5336], ["C", "4a", 0.4021, 0.0579, 0.197], ["C", "4a", 0.4207, 0.1476, 0.5852], ["C", "4a", 0.4483, 0.4814, 0.2056], ["C", "4a", 0.4925, -0.0009, 0.7492], ["O", "4a", 0.0772, 0.0096, 0.4454], ["O", "4a", 0.0757, 0.1136, 0.241], ["O", "4a", 0.4116, 0.4886, 0.5678], ["O", "4a", 0.4152, 0.4057, 0.2701], ["N", "4a", 0.1111, 0.2227, 0.9713], ["N", "4a", 0.1781, 0.2589, 0.0962], ["N", "4a", 0.2424, 0.3191, 0.054], ["N", "4a", 0.27, 0.1593, 0.4276], ["N", "4a", 0.3159, 0.2512, 0.4139], ["N", "4a", 0.4066, 0.2461, 0.5081], ["H", "4a", 0.0176, 0.1969, 0.6397], ["H", "4a", 0.0547, 0.4605, 0.8346], ["H", "4a", 0.0736, 0.3549, 0.2306], ["H", "4a", 0.0893, 0.2876, 0.4597], ["H", "4a", 0.1978, 0.1479, 0.3577], ["H", "4a", 0.238, 0.403, 0.5549], ["H", "4a", 0.2495, 0.0565, 0.0497], ["H", "4a", 0.3023, 0.3519, 0.1392], ["H", "4a", 0.3222, 0.4296, 0.8391], ["H", "4a", 0.3978, 0.1391, 0.2429]], "relaxed_in": "r²SCAN+rVV10", "starting_structure": "a measured one from the Crystallography Open Database"}, "ground_state": {"method": "r²SCAN+rVV10", "program": "dft", "energy_above_hull_meV_per_atom": 239, "band_gap_eV": 1.71, "magnetic_order": "antiferromagnetic"}, "notes_on_the_results": {"notes": ["The valence bands are as high at the zone-boundary point k = (1, 0, 0), to within 0.01 eV."]}, "run_times": {"this_property": ["HSE06 single point with band energies (70 atoms, 12 k-points, bands at 4 k-points, spin-polarised): 2.2 min on 32 vCPUs (AMD EPYC)."]}}